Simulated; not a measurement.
{"fragment": "O2", "formula": "O2", "covered_by": "(Cp)*, 3 in the cell, or 1.8 a nm²", "abbreviations": {"Cp": "cyclopentadienyl, C5H5"}, "face": "Ru(10-15)", "about": "Part of a network of reactions for the thermal atomic layer deposition of Ru on itself. The slab was cut from the crystal at rev-vdW-DF2's lattice (a = 2.711, c = 4.276 Å), and is 7.2 Å thick, with its lowest 50% of atoms held. It has narrow (0001) terraces, between steps of both close-packed sorts. In rev-vdW-DF2's tests of this slab with Cl, CO and an adatom, a finer k-mesh than the energies' moved an energy of adsorption by up to 0.01 eV (0.6%), a wider cell (where the site was the same) by 0.01 eV (0.6%), and more held layers by 0.13 eV (7.0%), where the percentages are of those energies' mean size.", "method": "Plane-wave PAW DFT in our DFT code. rev-vdW-DF2 made the structures and vibrations, from starts that learned potentials proposed, and r²SCAN+rVV10, optB88-vdW and RPBE are single points on those structures. optB88-vdW is close kin to rev-vdW-DF2, so their agreement shows little. RPBE has no dispersion, so it binds large fragments too weakly, to the slab and to each other. A star marks what is adsorbed. Energies are electronic, with no zero-point energy unless they say so. PET-MAD ran with D3 dispersion. The slab is Ru100, with its lowest 50 atoms held, in a cell of 1.69 nm² by 25 Å, with a dipole correction. Its k-mesh is 2×2 shifted for structures and 2×2 shifted for energies, which are extrapolated from a Gaussian smearing of 0.2 eV. Each energy had a search for lower electronic states. rev-vdW-DF2's also tested for a magnet, and the other methods have spin only where it found one. In a bond or a structure the slab's atoms are marked (s) and the layer's (l), and z is from the slab's highest atom under the layer alone. Atoms count as bonded within 1.22 times the sum of their covalent radii plus 0.1 Å, and hollows of different stacking aren't told apart. Wavenumbers are with the slab held still, so by the reduced mass the stretch of a bond to one of its atoms is too low, by up to about half where that atom is much the lighter. The layer is held still too, so the stretch of a heavy atom's bond to one of its light atoms can be several times too low. The layer's copies are spectators, and whatever the equation names is added to them. Every structure has that same count, which stay whole on the slab but are arranged anew, and its energy is taken against the layer alone, as its own search arranged it, which needn't be the lowest way. What is added can squeeze the spectators into the rest of a small cell, which can cost more than on a wide face at this coverage. Only a metal atom that is added, bare or in a complex, may bond to spectators, and not if one of its ligands is their like. Any other bond to one counts as another species, and so as another step. Whether such a layer would form, or last at a process's temperature, isn't tested here.", "the_layer_alone_in_rev-vdW-DF2": {"copies_by_their_bonds": {"C to 1 Ru (×4); C to 2 Ru": 2, "C to 1 Ru (×5)": 1}}, "known_errors": ["Against 9 binding energies of H, O and small molecules on Ru, Rh and Ir, derived from measurements, the mean absolute error was 0.33 eV (29% of the mean size) in rev-vdW-DF2, 0.49 (43%) in r²SCAN+rVV10, 0.33 (29%) in optB88-vdW and 0.29 (25%) in RPBE. In rev-vdW-DF2, all of them were too strong. RPBE's error is mostly that of NH₃ and two alkanes, which it binds too weakly or not at all. In rev-vdW-DF2, 7 differences between them of over 0.2 eV (0.61 on average) were 25% off, and 100% had the right sign. So rev-vdW-DF2 missed our pass mark (0.2 eV and 25%, with differences under 50% off and 85% right in sign). Trends between faces are barely tested. No measured case had a halogen, a precursor or a large ligand, or was on Mo or a compound.", "That check is of clean faces. Among spectators only two values were checked, water's binding among O on Ru and CO's barrier to burning among O on Rh (with 0.44 of a layer, against the measured 0.5), and the mean absolute error was 0.18 eV (20% of the mean size) in rev-vdW-DF2, 0.33 (37%) in r²SCAN+rVV10, 0.18 (21%) in optB88-vdW and 0.27 (30%) in RPBE. These are too few for a pass.", "A lower arrangement may exist. A fragment that is no step's reactant has seldom had such a start.", "Of 161 random states and tops on covered faces, a search twice as long from another seed found one lower by over 0.1 eV for 29 (18%), by 1.12 eV at most, and only a higher one for 25. It found one for 1 of the 2 that had none.", "In 14 random cases with no spin in the narrower cells, VASP's r²SCAN+rVV10 gave the saddles' heights over their two ends within 0.008 eV of this program's on average (1.0% of their mean size), and 0.04 eV at worst."], "search": "The learned potential PET-MAD relaxed 56 starts, and then 32 changes to the lowest. The starts brought the free molecule down onto the layer or into a hole in it, or took its poses from the clean face, so a lower form may lie behind a barrier. Some were set aside, as it broke up (22 starts); it bonded to a spectator (2 starts); a spectator broke up (2 starts). Another learned potential relaxed the lowest again. DFT relaxed 5 of the proposed structures.", "reaction": "O2(g) → O2*", "its_energy_eV": {"covered": {"rev-vdW-DF2": -0.21, "r²SCAN+rVV10": -0.22, "optB88-vdW": -0.27, "RPBE": -0.02, "range": "0.25 eV, 139% of their mean size (0.06 eV without RPBE)", "signs": "too near zero to tell"}, "clean": {"rev-vdW-DF2": -2.83, "r²SCAN+rVV10": -2.8, "optB88-vdW": -2.86, "RPBE": -2.23}}, "in_rev-vdW-DF2": {"bonded": "it lies clear of the slab", "bonded_on_the_clean_face": "O to 1 Ru (×2)", "bonds_to_the_slab_Å": "none, and the nearest contact is 4.56 Å", "own_bonds_Å": {"O1–O2": 1.24}, "bader_charge_e": -0.21, "bader_charges_e": {"O1": -0.09, "O2": -0.12}, "work_function_eV": {"the_layer_alone": 3.99, "with_it": 4.37}, "moment_of_the_cell_μB": 1.79, "wavenumbers_cm-1": "27 39 52 57 71 1350", "to_the_nearest_spectators_Å": ["O2–H(l) 2.49", "O1–H(l) 2.57", "O2–H(l) 2.60"], "structure_Å": "O1 0.00 0.00 4.26; O2 -0.57 1.01 3.81; H(l) -0.58 2.89 2.19; H(l) 1.76 -0.54 2.46; H(l) -1.25 -0.19 1.60"}, "notes": ["Some of the clean face's values are from a cell of another width.", "O2* is bound differently on the clean face (O to 1 Ru (×2)), so the two faces' values are of unlike states."], "doubts": ["Some of these results are doubtful; see the notes after them."], "notes_on_the_results": {"doubts": ["O2* had the program's warning on its electronic state: unconfirmed state.", "In rev-vdW-DF2 4 of 5 starts of O2* didn't stay as they were. The lowest of those became 2 O*, 5.96 eV below the given state, which may be short-lived.", "On PET-MAD 24 of 56 starts of O2* broke up, so it may split where it reaches the slab, as most of those starts put it in a ready hole in the layer. Its state is only the lowest that stayed whole.", "In rev-vdW-DF2 2 of 3 starts of O2* on the clean face didn't stay as they were. The lowest of those became 2 O*, 2.82 eV below the given state, which may be short-lived.", "On PET-MAD 13 of 40 starts of O2* on the clean face broke up, so it may split as it lands. Its state is only the lowest that stayed whole."]}, "run_times": ["a search for a fragment's layers with the learned potential PET-MAD (200 atoms): 5,025 s on 16 vCPUs (AMD EPYC).", "anneals by molecular dynamics, and relaxations with a learned potential, and not DFT (130 atoms): 131 s on one shared H100.", "relaxations with a learned potential, and not DFT, 2 runs (130 to 132 atoms): 1 to 4 s each on one shared H100.", "rev-vdW-DF2 relaxation of a slab in our DFT code, 13 runs (130 to 132 atoms): 666 to 5,488 s each on 16 vCPUs (AMD EPYC, Intel Xeon).", "rev-vdW-DF2 single point on a slab in our DFT code, with a search for lower electronic states, 5 runs (130 to 132 atoms): 76 to 1,014 s each on 16 vCPUs (AMD EPYC, Intel Xeon).", "a search for a fragment's poses with the learned potential PET-MAD (102 atoms): 340 s on 16 vCPUs (AMD EPYC).", "a search for a fragment's poses among spectators with the learned potential PET-MAD (132 atoms): 846 s on 16 vCPUs (Intel Xeon).", "r²SCAN+rVV10 single point on a slab in our DFT code, with a search for lower electronic states, 3 runs (130 to 132 atoms): 363 to 8,609 s each on 16 vCPUs (AMD EPYC, Intel Xeon).", "optB88-vdW single point on a slab in our DFT code, with a search for lower electronic states, 3 runs (130 to 132 atoms): 98 to 1,850 s each on 16 vCPUs (AMD EPYC, Intel Xeon).", "RPBE single point on a slab in our DFT code, with a search for lower electronic states, 3 runs (130 to 132 atoms): 96 to 431 s each on 16 vCPUs (AMD EPYC, Intel Xeon).", "rev-vdW-DF2 force constants of an adsorbate by finite differences in our DFT code (132 atoms): 1,147 s on 16 vCPUs (Intel Xeon)."]}